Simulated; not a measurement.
{"formula": "Ca2Pd2Cu", "space_group": "Fdd2", "property": "orbital make-up of the electronic states", "method": {"name": "r²SCAN, with Löwdin's projections of the states", "program": "our DFT code", "known_error": "In our tests on 61 crystals, our DFT code and VASP agreed within 0.05 eV on a centre and 1 point on a share nine times in ten, but another choice of orbitals often changes a share by 10 to 60% of itself, and typically moves a centre by 0.1 eV, or by 0.3 for an early metal's d and 0.7 for a metal's p."}, "notes": ["Our DFT code projects the states on free atoms' orbitals, made orthogonal by Löwdin's method, and our own script averages over energy, so counts and shares are approximate.", "A shell's centre is the mean energy of the middle 80% of its filled states, over all its element's atoms, and its marks are the means around their 10% and 90% points. Its count includes its share of the bonds, so a formally empty shell has one too.", "Energies are from the Fermi level, and states are counted down to −12 eV. A shell may have gaps between its marks, so its centre is a mean and needn't be a level. Weight in a distant band can pull a mark far out, and the centre too.", "Densities of states are of both spins, and are converged to about 5%, except beside narrow peaks and in dips. Those at the Fermi level are averaged over about 0.1 eV, so beside a steep edge they take in its tail.", "The empty d shell of Ca is projected on for the shares, and not for the counts.", "The d shell of Ca is wide enough to take in part of the neighbours' states, so its weight at the Fermi level can be too high."], "caution": "Some of these results are doubtful; see the notes after them.", "structure": {"cell": {"a": 9.693, "b": 15.383, "c": 5.54}, "sites": [["Ca", "16b", 0.0795, 0.2016, 0], ["Pd", "16b", 0.0782, 0.1265, 0.4995], ["Cu", "8a", 0, 0, 0.2429]], "relaxed_in": "r²SCAN", "starting_structure": "a calculated one, made by putting other elements into a structure from the Materials Project or the Crystallography Open Database and relaxing it with the learned potential PET-OMat"}, "values": {"filled_shells": {"Pd 4d": {"electrons_per_atom": 9.6, "centre_eV": -3.02, "lower_mark_eV": -4.1, "upper_mark_eV": -1.7}, "Cu 3d": {"electrons_per_atom": 9.8, "centre_eV": -2.63, "lower_mark_eV": -3.8, "upper_mark_eV": -1.6}}, "states_at_the_fermi_level_per_eV_per_atom": 0.36, "mean_states_per_eV_per_atom_in_ranges_from_the_fermi_level": {"−1.5 to 0 eV": 0.46, "−0.3 to 0 eV": 0.34, "0 to 0.3 eV": 0.39, "0 to 1.5 eV": 0.47}, "shares_at_the_fermi_level_percent": {"Ca 3d": 29, "Pd 4d": 13, "Cu 3d": 7, "the rest": 51}, "states_at_the_fermi_level_per_eV_per_atom_of_its_element": {"Ca 3d": 0.26, "Pd 4d": 0.12, "Cu 3d": 0.12}}, "ground_state": {"method": "r²SCAN", "program": "our DFT code", "energy_above_hull_meV_per_atom": 16, "magnetic_order": "none"}, "notes_on_the_results": {"notes": ["Within 1.5 eV of the Fermi level the density of states, per eV and atom and averaged over about 0.1 eV, is highest (0.97) at the lower end of that range. Within 1.5 eV of the Fermi level it is lowest (0.28) at −0.85 eV.", "The rest of the states lies in shells that aren't named, such as most elements' outer s, or in no orbital, as between the atoms. At the Fermi level it is so large that the named shells are a poor description. Most metals' empty p shells aren't projected on, so their neighbours' counts and shares take in part of that weight.", "The remaining notes are on the crystal's structure and ground state.", "The crystal lies 16 meV per atom above another structure of this formula, one built by analogy with a form of Ca₂Pd₂Ag, in space group Immm."]}, "run_times": {"this_property": ["Our DFT code, r²SCAN single point with density of states, 2 runs (10 atoms, 8×8×8 k-mesh, 14×14×14 k-mesh for the density of states): 92 to 93 s each on 16 vCPUs (AMD EPYC).", "Of these, the runs added for the analysis of the shells (methods run: r²SCAN) used 25 vCPU-minutes.", "Of these, the runs added for the analysis of the Fermi level (methods run: r²SCAN) used 25 vCPU-minutes.", "A calculation may also rest on runs that weren't added for it."]}}